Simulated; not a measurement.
{"formula": "V2Ru5As", "space_group": "Pbam", "property": "Mössbauer parameters", "of": {"nucleus": "99Ru"}, "method": {"name": "r²SCAN", "program": "dft", "known_error": "In our tests its isomer shifts missed 11 measured ones by 0.06 mm/s on average, of a range of 1.9."}, "notes": ["The parameters are for atoms at rest. Velocities are for the γ ray of 89.4 keV. The coupling is eQVzz, for the excited level's tabulated quadrupole moment Q of +231 mb (Stone, IAEA, INDC(NDS)-0833, 2021). A site's number counts its element's sites in the structure's order.", "The isomer shift is against Ru metal, from the density at the nucleus by a straight line that is fitted to the measured shifts of 11 sites. Four of those are complex ions, which we calculated in salts of our own choice. We haven't compared this nucleus's calculated couplings with measured ones."], "values": {"sites": {"Ru1": {"isomer_shift_mm_per_s": -0.2, "quadrupole_coupling_mm_per_s": 0.61, "Vzz_1e21_V_per_m2": 7.91, "asymmetry": 0.36, "Vzz_axis": "at 55° to its shortest bond (to V)"}, "Ru2": {"isomer_shift_mm_per_s": -0.19, "quadrupole_coupling_mm_per_s": -0.1, "Vzz_1e21_V_per_m2": -1.29, "asymmetry": 0.74, "Vzz_axis": "along c"}, "Ru3": {"isomer_shift_mm_per_s": -0.09, "quadrupole_coupling_mm_per_s": 0.35, "Vzz_1e21_V_per_m2": 4.49, "asymmetry": 0.21, "Vzz_axis": "at 41° to its shortest bond (to As)"}}, "mean_isomer_shift_mm_per_s": -0.15}, "structure": {"cell": {"a": 5.276, "b": 10.19, "c": 4.002}, "sites": [["V", "4g", 0.1481, 0.1444, 0], ["Ru", "2b", 0, 0, 0.5], ["Ru", "4g", 0.178, 0.3916, 0], ["Ru", "4h", 0.1046, 0.7416, 0.5], ["As", "2d", 0, 0.5, 0.5]], "relaxed_in": "r²SCAN", "starting_structure": "a guess, made by putting other elements into another crystal's structure, and relaxing or resizing it with learned potentials"}, "ground_state": {"method": "r²SCAN", "program": "dft", "energy_above_hull_meV_per_atom": 0, "magnetic_order": "none"}, "notes_on_the_results": {"notes": ["By Löwdin's projections, Ru1's d orbitals hold 7.36 electrons, and dxy + dx²−y² − (dxz + dyz)/2 − dz² is 0.00, with z along the axis of Vzz; Ru2's d orbitals hold 7.41 electrons, and dxy + dx²−y² − (dxz + dyz)/2 − dz² is +0.01, with z along the axis of Vzz; Ru3's d orbitals hold 7.33 electrons, and dxy + dx²−y² − (dxz + dyz)/2 − dz² is +0.04, with z along the axis of Vzz. These counts move charge from anions to cations, so they compare only between sites with like neighbours, and to about 0.03 electron. A positive imbalance makes Vzz more positive, but uneven p orbitals, which aren't counted, often outweigh it."]}, "run_times": {"this_property": ["r²SCAN single point with electric field gradients, 2 runs (16 atoms): 18 s (440 k-points) and 28 s (864 k-points) on 16 vCPUs (AMD EPYC).", "r²SCAN single point (16 atoms, 440 k-points): 18 s on 16 vCPUs (AMD EPYC).", "Together these used 17 vCPU-minutes."]}}